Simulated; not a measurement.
{"formula": "RbAcGeO4", "space_group": "P2_1/m", "property": "orbital make-up of the electronic states", "method": {"name": "r²SCAN, with Löwdin's projections of the states", "program": "our DFT code", "known_error": "In our tests on 61 crystals, our DFT code and VASP agreed within 0.05 eV on a centre and 1 point on a share nine times in ten, but another choice of orbitals often changes a share by 10 to 60% of itself, and typically moves a centre by 0.1 eV, or by 0.3 for an early metal's d and 0.7 for a metal's p."}, "notes": ["Our DFT code projects the states on free atoms' orbitals, made orthogonal by Löwdin's method, and our own script averages over energy, so counts and shares are approximate.", "A shell's centre is the mean energy of the middle 80% of its filled states, over all its element's atoms, and its marks are the means around their 10% and 90% points. Its count includes its share of the bonds, so a formally empty shell has one too.", "What a shell has below the lowest energy that is counted, as in the 2s bands of N, O and F, is left out, so its count can be short.", "Energies are from the valence-band top, and states are counted down to −12 eV, or −17 for Rb 4p and Ge 4s. A shell may have gaps between its marks, so its centre is a mean and needn't be a level. Weight in a distant band can pull a mark far out, and the centre too.", "The shares of the highest filled and the lowest empty state are means over any states that are degenerate with them. Those within 0.3 eV can differ, since a flatter band nearby can outweigh that state.", "The d shell of Ac is wide enough to take in part of the neighbours' states, so its weight in the filled states can be too high.", "The f shell of Ac is empty in the free atom, so its count is mixed in from other states, and its weight in the filled states depends much on the projection.", "These states are calculated without spin–orbit coupling, which would split Rb 4p.", "The remaining notes are on the crystal's structure and ground state.", "The gap in r²SCAN is typically 20 to 30% too narrow, by our tests."], "caution": "Some of these results are doubtful; see the notes after them.", "structure": {"cell": {"a": 6.201, "b": 5.841, "c": 7.752, "beta": 104.26}, "sites": [["Rb", "2e", 0.1997, 0.25, 0.4252], ["Ac", "2e", 0.2681, 0.25, 0.941], ["Ge", "2e", 0.7388, 0.25, 0.8245], ["O", "2e", 0.9081, 0.25, 0.0465], ["O", "2e", 0.9213, 0.25, 0.6852], ["O", "4f", 0.4439, 0.515, 0.1919]], "relaxed_in": "r²SCAN", "starting_structure": "a calculated one from the Alexandria database"}, "values": {"filled_shells": {"Rb 4p": {"electrons_per_atom": 5.9, "centre_eV": -9.09, "lower_mark_eV": -9.2, "upper_mark_eV": -9.0}, "Ac 6d": {"electrons_per_atom": 1.1, "centre_eV": -2.0, "lower_mark_eV": -4.5, "upper_mark_eV": -0.7}, "Ac 5f": {"electrons_per_atom": 0.4, "centre_eV": -1.71, "lower_mark_eV": -5.6, "upper_mark_eV": -0.3}, "Ge 4s": {"electrons_per_atom": 0.5, "centre_eV": -5.82, "lower_mark_eV": -6.3, "upper_mark_eV": -5.8}, "Ge 4p": {"electrons_per_atom": 1.0, "centre_eV": -3.04, "lower_mark_eV": -3.6, "upper_mark_eV": -2.5}, "O 2p": {"electrons_per_atom": 5.0, "centre_eV": -1.41, "lower_mark_eV": -3.9, "upper_mark_eV": -0.3}}, "shares_within_0.3_eV_of_the_valence_band_top_percent": {"O 2p": 93, "Ac 5f": 2, "Ac 6d": 1, "the rest": 4}, "shares_within_0.3_eV_of_the_conduction_band_bottom_percent": {"O 2p": 8, "Ge 4s": 7, "Ac 5f": 2, "Ac 6d": 1, "the rest": 82}, "shares_of_the_highest_filled_state_percent": {"O 2p": 98, "the rest": 2}, "shares_of_the_lowest_empty_state_percent": {"Ge 4s": 6, "O 2p": 6, "Ac 5f": 2, "Ac 6d": 1, "the rest": 85}}, "ground_state": {"method": "r²SCAN", "program": "our DFT code", "energy_above_hull_meV_per_atom": 49, "magnetic_order": "none"}, "notes_on_the_results": {"notes": ["The highest energy at which Rb 4p holds most of the states is −8.96 eV, and the next band begins 3.00 eV above that.", "The rest of the states lies in shells that aren't named, such as most elements' outer s, or in no orbital, as between the atoms. At the conduction-band bottom it is so large that the named shells are a poor description. Most metals' empty p shells aren't projected on, so their neighbours' counts and shares take in part of that weight."]}, "run_times": {"this_property": ["Our DFT code, r²SCAN single point with density of states (14 atoms, 80 k-points, 720-point k-mesh for the density of states): 68 s on 16 vCPUs (Intel Xeon)."]}}